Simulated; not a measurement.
{"formula": "LiPbAuSe2", "space_group": "P2/c", "property": "orbital make-up of the electronic states", "method": {"name": "r²SCAN+rVV10, with Löwdin's projections of the states", "program": "our DFT code", "known_error": "In our tests on 61 crystals, our DFT code and VASP agreed within 0.05 eV on a centre and 1 point on a share nine times in ten, but another choice of orbitals often changes a share by 10 to 60% of itself, and typically moves a centre by 0.1 eV, or by 0.3 for an early metal's d and 0.7 for a metal's p."}, "notes": ["Our DFT code projects the states on free atoms' orbitals, made orthogonal by Löwdin's method, and our own script averages over energy, so counts and shares are approximate.", "A shell's centre is the mean energy of the middle 80% of its filled states, over all its element's atoms, and its marks are the means around their 10% and 90% points. Its count includes its share of the bonds, so a formally empty shell has one too.", "Energies are from the valence-band top, and states are counted down to −12 eV, or −17 for Pb 6s, Pb 6p and Se 4p. A shell may have gaps between its marks, so its centre is a mean and needn't be a level. Weight in a distant band can pull a mark far out, and the centre too.", "The shares of the highest filled and the lowest empty state are means over any states that are degenerate with them. Those within 0.3 eV can differ, since a flatter band nearby can outweigh that state.", "The rest of the states lies in shells that aren't named, such as most elements' outer s, or in no orbital, as between the atoms. Most metals' empty p shells aren't projected on, so their neighbours' counts and shares take in part of that weight.", "These states are calculated without spin–orbit coupling, which would split Au 5d, Pb 6p and Se 4p.", "The remaining notes are on the crystal's structure and ground state.", "Without spin–orbit coupling, the gap in r²SCAN+rVV10 of a compound of Pb, Bi or Po can be far wider than the real one, as it is in PbTe and Bi₂Te₃.", "With spin–orbit coupling a gap in r²SCAN+rVV10 is usually too narrow, so it needn't be nearer the real one than the gap without."], "values": {"filled_shells": {"Pb 6s": {"electrons_per_atom": 2.0, "centre_eV": -7.7, "lower_mark_eV": -9.5, "upper_mark_eV": -2.0}, "Pb 6p": {"electrons_per_atom": 1.6, "centre_eV": null, "lower_mark_eV": null, "upper_mark_eV": -1.6}, "Au 5d": {"electrons_per_atom": 9.6, "centre_eV": -4.0, "lower_mark_eV": -5.2, "upper_mark_eV": -2.4}, "Se 4p": {"electrons_per_atom": 4.7, "centre_eV": -2.84, "lower_mark_eV": -5.8, "upper_mark_eV": -1.1}}, "shares_within_0.3_eV_of_the_valence_band_top_percent": {"Se 4p": 72, "Pb 6s": 13, "Au 5d": 9, "Pb 6p": 3, "the rest": 3}, "shares_within_0.3_eV_of_the_conduction_band_bottom_percent": {"Pb 6p": 70, "Se 4p": 9, "Au 5d": 1, "the rest": 20}, "shares_of_the_highest_filled_state_percent": {"Se 4p": 73, "Pb 6s": 14, "Au 5d": 9, "Pb 6p": 2, "the rest": 2}, "shares_of_the_lowest_empty_state_percent": {"Pb 6p": 76, "Se 4p": 6, "the rest": 18}}, "structure": {"cell": {"a": 7.103, "b": 4.722, "c": 7.427, "beta": 101.63}, "sites": [["Li", "2e", 0, 0.4854, 0.25], ["Pb", "2f", 0.5, 0.8655, 0.25], ["Au", "2a", 0, 0, 0], ["Se", "4g", 0.2688, 0.3233, 0.0385]], "relaxed_in": "r²SCAN+rVV10", "starting_structure": "a calculated one from the Alexandria database"}, "ground_state": {"method": "r²SCAN+rVV10", "program": "our DFT code", "energy_above_hull_meV_per_atom": 67, "magnetic_order": "none"}, "notes_on_the_results": {"notes": ["Part of Pb 6p lies far down, among the s bands, which pull its lower mark down to −12.2 eV, and can pull its centre too, which comes out at −4.15 eV, so neither is given as a value."]}, "run_times": {"this_property": ["Our DFT code, r²SCAN+rVV10 single point with density of states (10 atoms, 120 k-points, 768-point k-mesh for the density of states): 55 s on 16 vCPUs (Intel Xeon)."]}}